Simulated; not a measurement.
{"formula": "Y4FeGe8", "space_group": "Pmm2", "property": "magnetic moments under pressure", "method": {"name": "r²SCAN, from cells of slightly less and more volume with the shape and atoms relaxed, at 0 K", "program": "dft", "known_error": "In our tests of r²SCAN on three strongly magnetic metals, the net moment's fall with pressure was within 12% of the measured one in two of them, but three times too small in YFe₂, and in 29 crystals whose d ln m/d ln V was 1 or more, another meta-GGA found no magnetic order in half, and typically differed by a factor of two in the rest."}, "notes": ["The remaining notes are on the crystal's structure and ground state.", "r²SCAN puts the magnetic metals Cr, Fe and Co too low in energy beside many of their compounds, so one that has been made can seem unstable, most of all where that element is among its competing phases.", "r²SCAN can give a metal moments that are too large, or that the real one lacks, and can choose the wrong order."], "values": {"log_moment_slope_with_log_volume": 0.78, "hydrostatic_bulk_modulus_GPa": 78.0}, "structure": {"cell": {"a": 3.967, "b": 4.128, "c": 16.282}, "sites": [["Y", "1a", 0, 0, 0], ["Y", "1b", 0, 0.5, 0.4957], ["Y", "1c", 0.5, 0, 0.2093], ["Y", "1d", 0.5, 0.5, 0.7085], ["Fe", "1a", 0, 0, 0.791], ["Ge", "1a", 0, 0, 0.3562], ["Ge", "1a", 0, 0, 0.6464], ["Ge", "1b", 0, 0.5, 0.1555], ["Ge", "1b", 0, 0.5, 0.8613], ["Ge", "1c", 0.5, 0, 0.548], ["Ge", "1c", 0.5, 0, 0.8649], ["Ge", "1d", 0.5, 0.5, 0.0562], ["Ge", "1d", 0.5, 0.5, 0.349]], "relaxed_in": "r²SCAN", "starting_structure": "a calculated one from the Alexandria database"}, "ground_state": {"method": "r²SCAN", "program": "dft", "energy_above_hull_meV_per_atom": 38, "magnetic_order": "antiferromagnetic"}, "notes_on_the_results": {"notes": ["With 2% less and more volume (steps of 0.02 in ln V), and the shape and atoms relaxed, in the same magnetic order, the pressure changes by +1.62 and −1.50 GPa, which is a bulk modulus of 78.0 GPa. Each 1% of volume changes a by 0.23%, b by 0.29% and c by 0.49%.", "The integral of the spin density's size, which is 0.23 μB per atom, changes by −1.58% when squeezed and by +1.54% when stretched, so d ln m/d ln V is 0.78."]}, "run_times": {"this_property": ["r²SCAN relaxation in a fixed cell, 6 runs (26 atoms, 180 k-points, spin-polarised): from 3.5 min to 10 min (both of those: 4 steps) on 16 vCPUs, summing to 31 min."]}}